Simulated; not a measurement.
{"fragment": "CHCHCHC", "formula": "C4H3", "face": "Pt(111)", "about": "Part of a network of reactions for the thermal atomic layer deposition of Pt on itself. The slab was cut from the crystal at rev-vdW-DF2's lattice (a = 3.954 Å), and is 6.8 Å thick, with its lowest 50% of atoms held. In rev-vdW-DF2's tests of this slab with Cl, CO and an adatom, a finer k-mesh than the energies' moved an energy of adsorption by up to 0.02 eV (1.5%), a wider cell (where the site was the same) by 0.03 eV (1.7%), and more held layers by 0.04 eV (2.7%), where the percentages are of those energies' mean size.", "method": "Plane-wave PAW DFT. rev-vdW-DF2 made the structures and vibrations, from starts that learned potentials proposed, and r²SCAN+rVV10, optB88-vdW and RPBE are single points on those structures. optB88-vdW is close kin to rev-vdW-DF2, so their agreement shows little, and RPBE has no dispersion, so it binds large fragments too weakly. A star marks what is adsorbed. Each fragment is alone in its cell on a clean face, where a film that grows is crowded and rough. Energies are electronic, with no zero-point energy unless they say so. The slab is Pt76, with its lowest 38 atoms held, in a cell of 1.29 nm² by 25 Å, with a dipole correction. Its k-mesh is 2×2 shifted for structures and 3×3 shifted for energies, which are extrapolated from a Gaussian smearing of 0.2 eV. Each energy had a search for lower electronic states. rev-vdW-DF2's also tested for a magnet, and the other methods have spin only where it found one. Free molecules and solids were relaxed in rev-vdW-DF2 too, in cells and meshes of their own, and each method has one cutoff for them and the slab. Atoms count as bonded within 1.22 times the sum of their covalent radii plus 0.1 Å, and hollows of different stacking aren't told apart. Wavenumbers are with the slab held still, so by the reduced mass the stretch of a bond to one of its atoms is too low, by up to about half where that atom is much the lighter.", "search": "The learned potential PET-MAD relaxed 112 starts, which were made by docking it at random sites. It then tried 64 changes to the lowest. Another learned potential relaxed 144 more starts. DFT relaxed 5 of the proposed structures.", "known_errors": ["Against 9 binding energies of H, O and small molecules on Ru, Rh and Ir, derived from measurements, the mean absolute error was 0.33 eV (29% of the mean size) in rev-vdW-DF2, 0.49 (43%) in r²SCAN+rVV10, 0.33 (29%) in optB88-vdW and 0.29 (25%) in RPBE. In rev-vdW-DF2, all of them were too strong. RPBE's error is mostly that of NH₃ and two alkanes, which it binds too weakly or not at all. In rev-vdW-DF2, 7 differences between them of over 0.2 eV (0.61 on average) were 25% off, and 100% had the right sign. So rev-vdW-DF2 missed our pass mark (0.2 eV and 25%, with differences under 50% off and 85% right in sign). Trends between faces are barely tested. No measured case had a halogen, a precursor or a large ligand, or was on Mo or a compound.", "A random 75 early fragments were searched again, about three times as hard and from another seed. In rev-vdW-DF2 that found a state over 0.1 eV lower (3% of a mean formation energy) in 6 of them, by at most 0.8 eV. The larger ones among them had had about 50 to 65 starts on PET-MAD, where later ones have 112."], "first_starts_that_became_something_else_on_PET-MAD": {"cyclo[CCHCHCH]*": 4, "CHCHCCH*": 2, "CHCCHC* + H*": 1}, "formation_energy_eV": {"reaction": "4 CH4(g) → CHCHCHC* + 6.5 H2(g)", "rev-vdW-DF2": 4.12, "r²SCAN+rVV10": 4.37, "optB88-vdW": 4.18, "RPBE": 5.52, "range": "1.40 eV, 31% of their mean size (0.25 eV without RPBE)", "signs": "agree"}, "in_rev-vdW-DF2": {"bonded": "C to 3 Pt; C to 1 Pt (×2)", "bonds_to_the_slab_Å": {"C1–Pt(s)": [1.97, 1.98, 2.09], "C2–Pt(s)": [2.27], "C6–Pt(s)": [1.97]}, "own_bonds_Å": {"C1–C2": 1.43, "C2–H3": 1.1, "C2–C4": 1.45, "C4–H5": 1.1, "C4–C6": 1.36, "C6–H7": 1.09}, "bader_charge_e": -0.17, "bader_charges_e": {"C1": -0.24, "C2": -0.02, "H3": 0.07, "C4": -0.0, "H5": 0.05, "C6": -0.1, "H7": 0.06}, "work_function_eV": {"clean": 5.95, "with_it": 5.36}, "d_band_centre_of_the_bonded_atoms_when_clean_eV": -2.18, "largest_move_of_a_slab_atom_Å": 0.22, "wavenumbers_cm-1": "115 210 239 359 396 433 503 593 666 752 859 888 960 1121 1173 1259 1342 1472 3019 3037 3047", "poses_and_their_eV_above_it_on_the_structures_mesh": [["C to 3 Pt; C to 1 Pt (×2)", 0.0], ["C to 3 Pt; C to 1 Pt (×2); C to 2 Pt", 0.02], ["C to 3 Pt; C to 1 Pt; C to 2 Pt", 0.06], ["C to 3 Pt; C to 1 Pt (×2)", 0.2]], "structure_Å": "C1 0.00 0.00 1.13; C2 -0.64 0.73 2.17; H3 -0.01 1.41 2.75; C4 -1.90 0.34 2.78; H5 -1.99 0.53 3.86; C6 -2.98 -0.19 2.14; H7 -3.86 -0.48 2.72; Pt(s) -0.62 -1.55 0.08; Pt(s) -1.01 1.50 0.07; Pt(s) 1.70 0.21 0.13; Pt(s) -3.19 -0.35 0.18"}, "run_times": ["a search for a fragment's poses with the learned potential PET-MAD (83 atoms): 523 s on 16 vCPUs (Intel Xeon).", "relaxations with a learned potential, and not DFT (83 atoms): 17 s on one shared H100.", "rev-vdW-DF2 relaxation of a slab, 6 runs (76 to 83 atoms): 85 to 289 s each on 16 vCPUs (AMD EPYC, Intel Xeon).", "rev-vdW-DF2 single point on a slab, with a search for lower electronic states, 4 runs (76 to 83 atoms): 26 to 954 s each on 16 vCPUs (AMD EPYC, Intel Xeon).", "r²SCAN+rVV10 single point on a slab, with a search for lower electronic states, 2 runs (76 to 83 atoms): 201 to 331 s each on 16 vCPUs (AMD EPYC).", "optB88-vdW single point on a slab, with a search for lower electronic states, 2 runs (76 to 83 atoms): 106 to 117 s each on 16 vCPUs (AMD EPYC, Intel Xeon).", "RPBE single point on a slab, with a search for lower electronic states, 2 runs (76 to 83 atoms): 88 to 169 s each on 16 vCPUs (Intel Xeon).", "rev-vdW-DF2 force constants of an adsorbate by finite differences in the DFT code, 2 runs (83 atoms): 419 to 1,672 s each on 16 vCPUs (AMD EPYC, Intel Xeon)."]}